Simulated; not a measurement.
{"formula": "La2FeAuN", "space_group": "P4/mmm", "property": "electric field gradients and quadrupole couplings", "method": {"name": "r²SCAN", "program": "dft", "known_error": "These runs use the DFT code's usual PAW data, as the ground state did."}, "notes": ["The gradients are for atoms at rest. Vzz is the tensor's principal value of largest size. A coupling is the size of eQVzz/h, for the isotope's tabulated quadrupole moment Q (Stone, IAEA, INDC(NDS)-0833, 2021).", "Spin–orbit coupling is left out, which can move the gradients at and beside Au. In our tests it moved some heavy elements' by next to nothing, and Bi's in Bi₂Se₃ by over half.", "The remaining notes are on the crystal's structure and ground state.", "r²SCAN can give a metal moments that are too large, or that the real one lacks, and can choose the wrong order.", "r²SCAN puts the magnetic metals Cr, Fe and Co too low in energy beside many of their compounds, so this crystal's energy above the hull may be too high."], "caution": "Some of these results are doubtful; see the notes after them.", "values": {"sites": {"La": {"Vzz_1e21_V_per_m2": -20.6, "asymmetry": 0.3, "isotope": "139La", "quadrupole_coupling_size_MHz": 102, "highest_NQR_line_MHz": 21.8}, "Fe": {"Vzz_1e21_V_per_m2": -7.41, "asymmetry": 0.05}, "Au": {"Vzz_1e21_V_per_m2": 10.0, "asymmetry": 0.12, "Vzz_axis": "along c", "isotope": "197Au", "quadrupole_coupling_size_MHz": 132, "highest_NQR_line_MHz": 66.4}, "N": {"Vzz_1e21_V_per_m2": -0.56, "asymmetry": 0.01, "isotope": "14N", "quadrupole_coupling_size_MHz": 0.275, "highest_NQR_line_MHz": 0.207}}}, "structure": {"cell": {"a": 5.321, "c": 3.695}, "sites": [["La", "2e", 0, 0.5, 0.5], ["Fe", "1a", 0, 0, 0], ["Au", "1c", 0.5, 0.5, 0], ["N", "1b", 0, 0, 0.5]], "relaxed_in": "r²SCAN", "starting_structure": "a calculated one from the Alexandria database"}, "ground_state": {"method": "r²SCAN", "program": "dft", "energy_above_hull_meV_per_atom": 93, "magnetic_order": "antiferromagnetic"}, "notes_on_the_results": {"notes": ["At Au, a coarser mesh of k-points changes the gradient by 7%.", "By Löwdin's projections in the DFT code, Au's d orbitals hold 9.59 electrons, and dxy + dx²−y² − (dxz + dyz)/2 − dz² is 0.00, with z along the axis of Vzz. These counts move charge from anions to cations, so they compare only between sites with like neighbours, and to about 0.03 electron. A positive imbalance makes Vzz more positive, but uneven p orbitals, which aren't counted, often outweigh it.", "The gradient at Au is less sure than the known error says. Those of linear gold(I) were 11 to 38% too small, and those of square-planar gold(III) up to 1.9 mm/s off, most of all where the measured one is near zero.", "At La, Fe and N, a coarser mesh of k-points may change the gradient by up to a quarter, or by 0.04 × 10²¹ V/m² where it is small.", "The gradients are those of the magnetic state, whose order, uneven filling of the orbitals or slight distortion can give a site a gradient or an asymmetry that the structure's symmetry forbids. Where it makes a site's atoms differ, the largest is given. Vzz runs from +6.3 to +10.0 at Au and from −20.6 to −19.7 at La. An NQR line leaves out the hyperfine field of that order, which would split it."]}, "run_times": {"this_property": ["r²SCAN single point with electric field gradients (20 atoms, 432 k-points, spin-polarised): 8.7 min on 16 vCPUs (Intel Xeon).", "r²SCAN single point with electric field gradients on a coarser k-mesh as a check (20 atoms, 240 k-points, spin-polarised): 4.7 min on 16 vCPUs (Intel Xeon).", "r²SCAN single point (20 atoms, 256 k-points, spin-polarised): 2.3 min on 16 vCPUs (AMD EPYC).", "Together these used 4.2 vCPU-hours."]}}